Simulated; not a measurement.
{"formula": "HfTa4B6", "space_group": "Cmmm", "property": "relaxed structure and formation energy", "method": {"name": "r²SCAN", "program": "dft", "known_error": "On alloys and other crystals with few anions or none in our tests, it missed measured formation enthalpies by 0.05 eV per atom and volumes by 1.5% on average. Its competing phases and elements may have used any of our builds. Put on one zero, their energies agreed within 0.13 meV per atom in nine of ten, but about one magnetic run in fifty ended in another state."}, "notes": ["A learned potential took the relaxation's first steps, and DFT finished it. No distortion of lower symmetry was looked for, except any that an order of spins or orbitals brings, so the crystal may be unstable against one.", "The values with spin–orbit coupling rest on a further run, with no atom moved. All the others leave it out.", "The hull is built from a list of measured and predicted phases of these elements, in the same method. Most of those were relaxed by a learned potential and then loosely by DFT, which in a few left the potential's cell as it was.", "In our tests the cohesive energies of 22 transition metals missed by 0.4 eV per atom on average, and a compound carries its elements' errors in proportion.", "The states at the Fermi level are averaged over about 0.1 eV.", "A label such as Ta1 counts that element's sites, in the structure's order.", "The formation energy is relative to hcp Hf, bcc Ta and α-rhombohedral B.", "Our list of phases has no other structure of this formula, so none was compared."], "values": {"formation_energy_eV_per_atom": -0.923, "energy_above_hull_meV_per_atom": 12, "cohesive_energy_eV_per_atom": 7.77, "band_gap_eV": 0.0, "states_at_fermi_level_per_eV_per_atom": 0.15, "unenhanced_sommerfeld_coefficient_mJ_per_K2_per_mol_of_atoms": 0.35, "density_g_per_cm3": 13.46, "volume_Å3_per_atom": 10.84, "magnetic_order": "none", "formation_energy_with_spin_orbit_eV_per_atom": -0.927, "band_gap_with_spin_orbit_eV": 0.0, "states_at_fermi_level_with_spin_orbit_per_eV_per_atom": 0.14, "dimensions_of_bonding": 3, "is_polar": false, "nearest_neighbours_Å": {"B–B": 1.84, "Ta–B": 2.38, "Hf–B": 2.47}, "neighbours": {"Hf": "12 B (8 at 2.47 and 4 at 2.52 Å), 4 Ta at 3.07 Å and 4 Hf (2 at 3.15 and 2 at 3.32 Å)", "Ta1": "7 B (2 at 2.38, 4 at 2.40 and 1 at 2.54 Å), 8 Ta (4 at 2.92, 2 at 3.15 and 2 at 3.32 Å) and 2 Hf at 3.07 Å", "Ta2": "7 B (4 at 2.41, 2 at 2.43 and 1 at 2.54 Å) and 10 Ta at 2.92 to 3.32 Å", "B1": "2 B at 1.89 Å (113° apart) and 7 Ta (4 at 2.41, 2 at 2.43 and 1 at 2.54 Å)", "B2": "2 B at 1.85 Å (116° apart), 5 Ta (4 at 2.40 and 1 at 2.54 Å) and 2 Hf at 2.52 Å", "B3": "3 B (1 at 1.84 and 2 at 1.85 Å), 2 Ta at 2.38 Å and 4 Hf at 2.47 Å"}, "lowest_mixture_of_other_formulas": [{"formula": "TaB", "space_group": "Cmcm", "share_of_atoms": 0.727, "formation_energy_eV_per_atom": -0.884, "structure_is_from": "the Materials Project"}, {"formula": "HfB2", "space_group": "P6/mmm", "share_of_atoms": 0.273, "formation_energy_eV_per_atom": -1.07, "structure_is_from": "the Materials Project"}], "energy_above_that_mixture_meV_per_atom": 12}, "structure": {"cell": {"a": 3.153, "b": 22.791, "c": 3.32}, "sites": [["Hf", "2a", 0, 0, 0], ["Ta", "4i", 0, 0.3845, 0], ["Ta", "4j", 0, 0.1947, 0.5], ["B", "4i", 0, 0.2728, 0], ["B", "4j", 0, 0.0832, 0.5], ["B", "4j", 0, 0.4596, 0.5]], "relaxed_in": "r²SCAN", "before_relaxation": {"source": "a calculated one, made by putting other elements into a structure from the Materials Project or the Crystallography Open Database and relaxing it with the learned potential PET-OMat", "space_group": "Cmmm", "cell": {"a": 3.163, "b": 22.891, "c": 3.33}, "sites": [["Hf", "2a", 0, 0, 0], ["Ta", "4i", 0, 0.3846, 0], ["Ta", "4j", 0, 0.1947, 0.5], ["B", "4i", 0, 0.273, 0], ["B", "4j", 0, 0.0831, 0.5], ["B", "4j", 0, 0.4597, 0.5]]}}, "notes_on_the_results": {"notes": ["No lower state came from starting with parallel spins."]}, "run_times": {"relaxation_and_ground_state": ["The learned potential PET-MAD, first guess at the structure, which DFT may not use (11 atoms): 10 s on 4 vCPUs (AMD EPYC).", "r²SCAN single point, 2 runs (11 atoms): 12 s (100 k-points, spin-polarised) and 15 s (432 k-points, light settings) on 4 vCPUs (AMD EPYC).", "r²SCAN single point, 3 runs (11 atoms): from 7 s to 9 s (both of those: 432 k-points, spin-polarised, light settings) on 16 vCPUs (AMD EPYC), summing to 25 s.", "r²SCAN relaxation (11 atoms, 495 k-points, 5 steps): 10 s on 16 vCPUs (AMD EPYC).", "r²SCAN single point with band energies (11 atoms, 560 k-points, bands at 401 k-points): 12 s on 16 vCPUs (AMD EPYC).", "r²SCAN single point with density of states (11 atoms, 243 k-points, 1,944-point k-mesh for the density of states): 10 s on 16 vCPUs (AMD EPYC).", "r²SCAN+SOC single point with density of states (11 atoms, 243 k-points, 1,944-point k-mesh for the density of states): 32 s on 16 vCPUs (AMD EPYC).", "Together these used 26 vCPU-minutes."]}}